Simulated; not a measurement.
{"formula": "CsGdMnSe3", "space_group": "Cmcm", "property": "phonon spectrum", "method": {"name": "harmonic phonons by finite displacements in r²SCAN+rVV10", "program": "The DFT code for the forces and phonopy 4.13 for the interpolation, with our own scripts for the force constants and sums", "known_error": "In our tests of r²SCAN on magnetic insulators, mostly with a U, the highest optical frequency at Γ, without any longitudinal shift, was typically 1% from the measured one and at worst 35% (17 crystals), and the entropy, which lacks the spins' part, up to 22% too low (4)."}, "notes": ["The force constants are from frozen waves at 8 distinct wavevectors, on a superlattice that is at least 8 Å across.", "Its magnetic state has less symmetry than its space group, as has any distortion that comes with it, which can split modes, and where it makes two kinds of one named point, the softer is listed.", "The LO–TO splitting is from Born charges and ε∞ found by perturbation theory with PBEsol+U, on the crystal as relaxed in PBEsol+U, with a U of 3.9 eV on Mn, so the longitudinal modes and the highest frequency are less sure than the rest.", "The optical frequencies at Γ are without the shift of the longitudinal modes.", "On a superlattice under 10 Å across the displacements may be off by 5% or more, since it has few of the long waves on which they rest.", "The sums over the modes are given whether or not the crystal survives to each temperature, and leave out anharmonicity, thermal expansion and the spins' part.", "An instability between the calculated wavevectors could be missed, as could a weak one to a uniform strain.", "The Debye temperature is that of a Debye spectrum with the same mean frequency, and can lie far from the usual one, which rests on the sound waves.", "The dispersion's lines are in the reciprocal axes of the conventional cell, and run from Γ up to the wave that doubles the primitive cell. A point with * is interpolated, which is least sure for the lowest branches, and can make a real mode imaginary. At ζ = 0 the longitudinal modes have their shift for that direction. On a superlattice under 10 Å across, a low mode with * can be off by half or more, as one was in our test of HfVGe. The moments make some equivalent directions unlike. Each line is only one of those, and its indices don't say which.", "Wavevectors q are in the reciprocal axes of the conventional cell. After ≡ comes the shortest equivalent one.", "The remaining notes are on the crystal's structure and ground state.", "Without a U, the gap in r²SCAN+rVV10 of a compound with moments on an open d shell can be several times too narrow.", "r²SCAN+rVV10 can choose the wrong magnetic order, or give one to a crystal that really has none."], "caution": "The crystal's structure or ground state is in some doubt; see the notes after the results.", "values": {"has_imaginary_modes": false, "highest_frequency_cm-1": 263, "optical_frequencies_at_gamma_cm-1": [36, 46, 48, 48, 56, 56, 57, 74, 81, 82, 83, 85, 94, 106, 116, 121, 124, 126, 127, 140, 146, 146, 154, 161, 164, 168, 176, 197, 199, 213, 230, 252, 256], "highest_longitudinal_frequency_at_gamma_cm-1": 263, "frequencies_at_zone_boundary_cm-1": {"q = (1, 0, 0) ≡ (0, 1, 0)": [20, 28, 29, 39, 41, 49, 49, 56, 59, 61, 62, 79, 80, 81, 85, 94, 107, 119, 121, 124, 126, 127, 140, 148, 149, 155, 164, 164, 171, 176, 198, 199, 214, 237, 253, 255], "q = (0, 0, 1/2)": [21, 21, 30, 30, 43, 43, 56, 56, 65, 65, 69, 69, 82, 82, 88, 88, 111, 111, 122, 122, 127, 127, 142, 142, 157, 157, 160, 160, 188, 188, 198, 198, 221, 221, 260, 260], "q = (1, 0, 1/2) ≡ (0, 1, 1/2)": [29, 29, 42, 42, 49, 49, 51, 51, 58, 58, 69, 69, 78, 78, 88, 88, 112, 112, 122, 122, 127, 127, 142, 142, 158, 158, 160, 160, 182, 182, 198, 198, 223, 223, 256, 256], "q = (1/2, 1/2, 0)": [38, 38, 47, 57, 61, 63, 66, 66, 72, 74, 77, 79, 90, 102, 102, 105, 110, 110, 122, 126, 137, 137, 141, 146, 154, 156, 163, 167, 172, 175, 197, 206, 208, 212, 247, 255], "q = (1/2, 1/2, 1/2)": [38, 38, 53, 53, 63, 63, 66, 66, 75, 75, 82, 82, 91, 91, 104, 104, 109, 109, 124, 124, 138, 138, 144, 144, 151, 151, 169, 169, 171, 171, 204, 204, 208, 208, 251, 251]}, "dispersion_cm-1": {"(ζ, 0, 0)": {"ζ = 0": [0, 0, 0, 36, 46, 48, 48, 56, 57, 57, 74, 81, 82, 83, 85, 94, 106, 116, 121, 124, 126, 140, 146, 146, 154, 161, 163, 164, 168, 176, 197, 213, 218, 230, 252, 256], "ζ = 1/2*": [38, 38, 48, 57, 61, 62, 63, 68, 72, 75, 77, 79, 90, 101, 103, 105, 110, 110, 122, 126, 137, 137, 141, 146, 153, 156, 163, 167, 171, 175, 197, 206, 208, 212, 247, 255], "ζ = 1": [20, 28, 29, 39, 41, 49, 49, 56, 59, 61, 62, 79, 80, 81, 85, 94, 107, 119, 121, 124, 126, 127, 140, 148, 149, 155, 164, 164, 171, 176, 198, 199, 214, 237, 253, 255]}, "(0, ζ, 0)": {"ζ = 0": [0, 0, 0, 36, 46, 48, 48, 56, 56, 57, 77, 81, 82, 85, 92, 93, 106, 118, 121, 124, 126, 127, 140, 146, 146, 154, 161, 164, 175, 176, 197, 199, 213, 236, 252, 256], "ζ = 1/2*": [13, 18, 26, 33, 43, 47, 52, 53, 56, 60, 70, 81, 81, 85, 87, 94, 107, 118, 121, 124, 126, 127, 140, 147, 147, 154, 162, 164, 173, 176, 197, 199, 214, 237, 252, 256], "ζ = 1": [20, 28, 29, 39, 41, 49, 49, 56, 59, 61, 62, 79, 80, 81, 85, 94, 107, 119, 121, 124, 126, 127, 140, 148, 149, 155, 164, 164, 171, 176, 198, 199, 214, 237, 253, 255]}, "(0, 0, ζ)": {"ζ = 0": [0, 0, 0, 36, 46, 48, 48, 56, 56, 59, 74, 81, 82, 83, 85, 93, 111, 116, 121, 124, 126, 127, 140, 146, 152, 154, 161, 168, 176, 193, 197, 199, 213, 230, 256, 263], "ζ = 1/4*": [10, 16, 26, 33, 41, 47, 51, 56, 56, 63, 72, 80, 82, 84, 84, 92, 111, 113, 122, 123, 126, 127, 141, 145, 155, 155, 160, 164, 181, 192, 198, 199, 216, 227, 258, 262], "ζ = 1/2": [21, 21, 30, 30, 43, 43, 56, 56, 65, 65, 69, 69, 82, 82, 88, 88, 111, 111, 122, 122, 127, 127, 142, 142, 157, 157, 160, 160, 188, 188, 198, 198, 221, 221, 260, 260]}}, "density_of_states": {"bin_width_cm-1": 20, "percent_of_modes": [0, 7, 11, 16, 8, 9, 10, 12, 10, 2, 9, 1, 6, 0]}, "mean_frequency_cm-1": 122, "mean_frequency_by_element_cm-1": {"Cs": 56, "Gd": 104, "Mn": 172, "Se": 133}, "debye_temperature_of_the_mean_frequency_K": 234, "widest_gap_cm-1": 10, "branch_groups": [{"branches": 34, "range_cm-1": [0, 237], "kinetic_energy_percent": {"Se": 51, "Cs": 18, "Gd": 18, "Mn": 14}}, {"branches": 2, "range_cm-1": [247, 263], "kinetic_energy_percent": {"Mn": 68, "Se": 29}}], "zero_point_energy_meV_per_atom": 22.7, "vibrational_free_energy_meV_per_atom": {"50 K": 21, "100 K": 15, "200 K": -12, "298 K": -51, "600 K": -213, "1000 K": -488}, "vibrational_entropy_J_per_K_mol_atoms": {"50 K": 7.4, "100 K": 18.1, "200 K": 32.9, "298 K": 42.3, "600 K": 59.4, "1000 K": 72.1}, "isochoric_heat_capacity_J_per_K_mol_atoms": {"50 K": 11.4, "100 K": 19.0, "200 K": 23.1, "298 K": 24.1, "600 K": 24.7, "1000 K": 24.9}, "isochoric_specific_heat_at_298_K_J_per_g_K": 0.248, "mean_on_site_force_constant_N_per_m": {"Cs": 27, "Gd": 120, "Mn": 113, "Se": 95}, "rms_displacement_along_one_axis_at_298_K_Å": {"Cs": 0.155, "Gd": 0.104, "Mn": 0.115, "Se": 0.11}, "rms_displacement_along_one_axis_at_0_K_Å": {"Cs": 0.05, "Gd": 0.037, "Mn": 0.049, "Se": 0.045}, "rms_displacement_by_axis_at_298_K_Å": {"Cs": {"a": 0.138, "b": 0.13, "c": 0.19}, "Gd": {"a": 0.089, "b": 0.128, "c": 0.088}, "Mn": {"a": 0.106, "b": 0.134, "c": 0.102}, "Se": {"a": 0.104, "b": 0.118, "c": 0.106}}}, "structure": {"cell": {"a": 4.205, "b": 15.741, "c": 11.109}, "sites": [["Cs", "4c", 0, 0.2605, 0.25], ["Gd", "4a", 0, 0, 0], ["Mn", "4c", 0, 0.5404, 0.25], ["Se", "4c", 0, 0.9473, 0.25], ["Se", "8f", 0, 0.3797, 0.5571]], "relaxed_in": "r²SCAN+rVV10", "starting_structure": "a measured one from the Crystallography Open Database"}, "ground_state": {"method": "r²SCAN+rVV10", "program": "dft", "energy_above_hull_meV_per_atom": 0, "magnetic_order": "antiferromagnetic"}, "notes_on_the_results": {"notes": ["The zone's boundary is listed only where a wave doubles the cell. The softest mode there has 48% of its kinetic energy on Se, 37% on Gd and 12% on Mn, and moves the atoms mostly along c.", "The forces are those of its calculated antiferromagnetic order at 0 K.", "The remaining notes are on the crystal's structure and ground state.", "In its magnetic order, a distortion shifts atoms by up to 0.01 Å, which is averaged out in the structure that is given."]}, "run_times": {"this_property": ["r²SCAN+rVV10 single point, 163 runs (spin-polarised): from 23 s (24 atoms, 32 k-points) to 3.1 min (48 atoms, 16 k-points) on 16 vCPUs (AMD EPYC), summing to 3.7 h.", "PBEsol+U single point (24 atoms, 12 k-points, spin-polarised): 38 s on 4 vCPUs (AMD EPYC).", "PBEsol+U single point (24 atoms, 60 k-points, spin-polarised): 38 s on 16 vCPUs (AMD EPYC).", "PBEsol+U relaxation (24 atoms, 12 k-points, spin-polarised, 5 steps): 23 s on 16 vCPUs (AMD EPYC).", "PBEsol+U single point with band energies, 3 runs (24 atoms, 60 k-points, spin-polarised): from 76 s (bands at 20 k-points) to 96 s (bands at 51 k-points) on 16 vCPUs (AMD EPYC), summing to 4.2 min.", "PBEsol+U DFPT permittivity and Born charges with their ground state (24 atoms, 24 k-points, further k-points of its own for the field's response, spin-polarised): 5.7 min on 16 vCPUs (AMD EPYC).", "phonopy, phonon spectrum and thermal properties from given force constants (12 atoms): 4 s on 4 vCPUs (AMD EPYC).", "phonopy, phonon density of states from given force constants (12 atoms): 2 s on 4 vCPUs (AMD EPYC).", "phonopy, phonon dispersion from given force constants (12 atoms): 2 s on 4 vCPUs (AMD EPYC).", "Together these used 63 vCPU-hours."]}}